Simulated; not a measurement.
{"formula": "YAsTe", "space_group": "Pnma", "property": "relaxed structure and formation energy", "method": {"name": "r²SCAN+rVV10", "program": "dft", "known_error": "On compounds with a large volume per atom in our tests, it missed measured formation enthalpies by 0.06 eV per atom and volumes by 1.7% on average. Its competing phases and elements may have used any of our builds. Put on one zero, their energies agreed within 0.13 meV per atom in nine of ten, but about one magnetic run in fifty ended in another state."}, "notes": ["A learned potential took the relaxation's first steps, and DFT finished it. No distortion of lower symmetry was looked for, except any that an order of spins or orbitals brings, so the crystal may be unstable against one.", "The values with spin–orbit coupling rest on a further run, with no atom moved. All the others leave it out.", "The hull is built from a list of measured and predicted phases of these elements, in the same method. Most of those were relaxed by a learned potential and then loosely by DFT, which in a few left the potential's cell as it was.", "In our tests the cohesive energies of 22 transition metals missed by 0.4 eV per atom on average, and a compound carries its elements' errors in proportion.", "The states at the Fermi level are averaged over about 0.1 eV.", "The formation energy is relative to hcp Y (ferromagnetic in r²SCAN+rVV10, unlike the real metal; the moments lower that metal by about 40 meV per Y atom), grey As and trigonal Te."], "values": {"formation_energy_eV_per_atom": -1.354, "energy_above_hull_meV_per_atom": 36, "cohesive_energy_eV_per_atom": 4.66, "band_gap_eV": 0.0, "states_at_fermi_level_per_eV_per_atom": 0.18, "unenhanced_sommerfeld_coefficient_mJ_per_K2_per_mol_of_atoms": 0.42, "density_g_per_cm3": 6.39, "volume_Å3_per_atom": 25.24, "magnetic_order": "none", "formation_energy_with_spin_orbit_eV_per_atom": -1.35, "band_gap_with_spin_orbit_eV": 0.0, "states_at_fermi_level_with_spin_orbit_per_eV_per_atom": 0.21, "dimensions_of_bonding": 3, "is_polar": false, "nearest_neighbours_Å": {"As–As": 2.6, "Y–As": 3.01, "Y–Te": 3.07}, "neighbours": {"Y": "4 As (1 at 3.01, 1 at 3.16 and 2 at 3.17 Å) and 5 Te (2 at 3.07, 2 at 3.08 and 1 at 3.34 Å)", "As": "2 As at 2.60 Å (102° apart) and 4 Y (1 at 3.01, 1 at 3.16 and 2 at 3.17 Å)", "Te": "5 Y (2 at 3.07, 2 at 3.08 and 1 at 3.34 Å)"}, "lowest_mixture_of_other_formulas": [{"formula": "Y2Te3", "space_group": "Fddd", "share_of_atoms": 0.556, "formation_energy_eV_per_atom": -1.685, "structure_is_from": "the Materials Project"}, {"formula": "YAs", "space_group": "Fm-3m", "share_of_atoms": 0.222, "formation_energy_eV_per_atom": -1.831, "structure_is_from": "the Materials Project"}, {"formula": "As", "share_of_atoms": 0.222}], "energy_above_that_mixture_meV_per_atom": -11}, "structure": {"cell": {"a": 18.234, "b": 4.044, "c": 4.107}, "sites": [["Y", "4c", 0.1292, 0.25, 0.226], ["As", "4c", 0.0033, 0.25, 0.6982], ["Te", "4c", 0.3123, 0.25, 0.2281]], "relaxed_in": "r²SCAN+rVV10", "before_relaxation": {"source": "a calculated one from the Alexandria database", "space_group": "Pnma", "cell": {"a": 18.321, "b": 4.076, "c": 4.115}, "sites": [["Y", "4c", 0.1287, 0.25, 0.2276], ["As", "4c", 0.0024, 0.25, 0.7045], ["Te", "4c", 0.3116, 0.25, 0.2293]]}}, "notes_on_the_results": {"notes": ["Through its 4 As and 5 Te, Y shares faces with 4 Y, edges with 8 Y, and corners with 4 Y.", "The crystal lies 36 meV per atom above another structure of this formula, one built by analogy with a form of DyAsTe, in space group Pnma too but with its atoms arranged differently. That structure has a formation energy of −1.390 eV per atom and 25.1 Å³ per atom, and is listed with 12 atoms in its primitive cell. On its own mesh of k-points, that structure's gap is 0.5 eV in r²SCAN+rVV10 (a full calculation, which looks between those k-points, may find it up to 1 eV narrower, or closed).", "No lower state came from starting with parallel spins.", "It has no gap, as the valence and conduction bands overlap, by at least 0.33 eV.", "With spin–orbit coupling it has no gap, as the valence and conduction bands overlap by at least 0.35 eV. Without it there is none, as they overlap by at least 0.33 eV. The two overlaps come from different k-points, so a change in them needn't all be the coupling's."]}, "run_times": {"relaxation_and_ground_state": ["The learned potential PET-MAD, first guess at the structure, which DFT may not use (12 atoms): 14 s on 4 vCPUs (AMD EPYC).", "r²SCAN+rVV10 single point, 2 runs (12 atoms): 17 s (30 k-points, spin-polarised) and 17 s (100 k-points, light settings) on 4 vCPUs (AMD EPYC).", "r²SCAN+rVV10 single point, 4 runs (12 atoms): from 11 s (192 k-points) to 13 s (100 k-points, spin-polarised, light settings) on 16 vCPUs (AMD EPYC), summing to 48 s.", "r²SCAN+rVV10 relaxation (12 atoms, 64 k-points, 5 steps): 10 s on 16 vCPUs (AMD EPYC).", "r²SCAN+rVV10 single point with band energies, 4 runs (12 atoms, 160 k-points): from 11 s (bands at 26 k-points) to 29 s (bands at 452 k-points) on 16 vCPUs, summing to 71 s.", "r²SCAN+rVV10 single point with density of states (12 atoms, 96 k-points, 768-point k-mesh for the density of states): 14 s on 16 vCPUs (AMD EPYC).", "r²SCAN+rVV10+SOC single point with density of states (12 atoms, 96 k-points, 768-point k-mesh for the density of states): 56 s on 16 vCPUs (AMD EPYC).", "r²SCAN+rVV10+SOC single point with band energies (12 atoms, 96 k-points, bands at 15 k-points): 31 s on 16 vCPUs (AMD EPYC).", "Together these used 65 vCPU-minutes."]}}